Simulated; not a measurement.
{"formula": "Ca5Ta4O15", "space_group": "P-3c1", "property": "relaxed structure and formation energy", "method": {"name": "r²SCAN", "program": "dft", "known_error": "On oxides and halides in our tests, it missed measured formation enthalpies by 0.07 eV per atom and volumes by 1% on average. Its competing phases and elements may have used one too. Put on one zero, their energies agreed within 0.13 meV per atom in nine of ten, but about one magnetic run in fifty ended in another state."}, "notes": ["A learned potential took the relaxation's first steps, and DFT finished it. No distortion of lower symmetry was looked for, except any that an order of spins or orbitals brings, so the crystal may be unstable against one.", "The values with spin–orbit coupling rest on a further run, with no atom moved. All the others leave it out.", "The hull is built from a list of measured and predicted phases of these elements, in the same method. Most of those were relaxed by a learned potential and then loosely by DFT, which in a few left the potential's cell as it was.", "In our tests the cohesive energies of 22 transition metals missed by 0.4 eV per atom on average, and a compound carries its elements' errors in proportion.", "A label such as Ca1 counts that element's sites, in the structure's order.", "The formation energy is relative to fcc Ca, bcc Ta and O₂ molecules.", "In a wide-gap oxide of Ti, V, Nb, Ta, Mo or W, the gap in r²SCAN is typically 0 to 15% below the measured edge of absorption, by our tests."], "values": {"formation_energy_eV_per_atom": -3.33, "energy_above_hull_meV_per_atom": 3, "cohesive_energy_eV_per_atom": 6.87, "band_gap_eV": 4.22, "gap_is_direct": false, "least_direct_gap_eV": 4.29, "density_g_per_cm3": 6.49, "volume_Å3_per_atom": 12.42, "magnetic_order": "none", "formation_energy_with_spin_orbit_eV_per_atom": -3.327, "band_gap_with_spin_orbit_eV": 4.14, "least_direct_gap_with_spin_orbit_eV": 4.2, "dimensions_of_bonding": 3, "is_polar": false, "nearest_neighbours_Å": {"Ta–O": 1.88, "Ca–O": 2.34}, "neighbours": {"Ca1": "9 O (3 at 2.34 and 6 at 2.69 Å) [3 more O at 3.17 Å]", "Ca2": "6 O (3 at 2.35 and 3 at 2.40 Å) [CaO₆ octahedron, angles 75 to 108°]", "Ca3": "9 O (3 at 2.37, 3 at 2.42 and 3 at 3.12 Å) [3 more O at 3.23 Å]", "Ta1": "6 O (3 at 1.88 and 3 at 2.14 Å) [TaO₆ octahedron, uneven bonds, angles 81 to 102°]", "Ta2": "6 O (3 at 1.95 and 3 at 2.02 Å) [TaO₆ octahedron, angles 86 to 97°]", "O1": "2 Ta at 2.02 Å (156° apart) and 4 Ca (1 at 2.34, 2 at 3.12 and 1 at 3.17 Å)", "O2": "1 Ta at 1.88 Å and 3 Ca (1 at 2.35, 1 at 2.40 and 1 at 2.42 Å)", "O3": "2 Ta at 1.95 and 2.14 Å (153° apart) and 2 Ca at 2.37 and 2.69 Å"}, "shortest_distances_of_other_pairs_Å": {"Ca–Ca": 3.3, "Ca–Ta": 3.31, "Ta–Ta": 3.96}, "lowest_mixture_of_other_formulas": [{"formula": "Ca2Ta2O7", "space_group": "P2_1", "share_of_atoms": 0.688, "formation_energy_eV_per_atom": -3.328, "structure_is_by_analogy": true}, {"formula": "Ca4Ta2O9", "space_group": "P2_1/c", "share_of_atoms": 0.312, "formation_energy_eV_per_atom": -3.342, "structure_is_from": "the Materials Project"}], "energy_above_that_mixture_meV_per_atom": 3}, "structure": {"cell": {"a": 5.506, "c": 22.698}, "sites": [["Ca", "2a", 0, 0, 0.25], ["Ca", "4d", "1/3", "2/3", 0.0194], ["Ca", "4d", "1/3", "2/3", 0.3671], ["Ta", "4c", 0, 0, 0.0927], ["Ta", "4d", "1/3", "2/3", 0.198], ["O", "6f", 0.4251, 0, 0.25], ["O", "12g", 0.0657, 0.3339, 0.444], ["O", "12g", 0.0823, 0.3248, 0.6549]], "relaxed_in": "r²SCAN", "before_relaxation": {"source": "a guess, made by putting other elements into another crystal's structure, and relaxing or resizing it with learned potentials", "space_group": "P-3c1", "cell": {"a": 5.505, "c": 22.664}, "sites": [["Ca", "2a", 0, 0, 0.25], ["Ca", "4d", "1/3", "2/3", 0.0192], ["Ca", "4d", "1/3", "2/3", 0.3664], ["Ta", "4c", 0, 0, 0.0927], ["Ta", "4d", "1/3", "2/3", 0.198], ["O", "6f", 0.4244, 0, 0.25], ["O", "12g", 0.0649, 0.3338, 0.4439], ["O", "12g", 0.0816, 0.3244, 0.6552]]}}, "notes_on_the_results": {"notes": ["Through its 9 O, Ca1 shares faces with 2 Ta, and edges with 6 Ca and 6 Ta. Through its 6 O, Ca2 shares a face with 1 Ca, edges with 3 Ca, and corners with 3 Ca (Ca–O–Ca 118°) and 6 Ta. Through its 9 O, Ca3 shares faces with 1 Ca and 1 Ta, edges with 3 Ca and 6 Ta, and corners with 6 Ca. Through its 6 O, Ta1 shares a face with 1 Ca, edges with 3 Ca, and corners with 6 Ca and 3 Ta (Ta–O–Ta 153°). Through its 6 O, Ta2 shares a face with 1 Ca, edges with 6 Ca, and corners with 6 Ta (Ta–O–Ta 153 to 156°).", "Learned potentials relaxed some other structures of this formula and put them higher, and DFT didn't calculate them, so one may still be lower. Of those with another symmetry than this one, the nearest is in space group P-3m1, and is estimated to lie about 85 meV per atom higher.", "The relaxed crystal is itself among the listed phases, one built by analogy with a form of Sr₅Ta₄O₁₅.", "No moments survive from a start with parallel spins.", "The band gap is indirect, from a point near k = (0, 0.44, 0.39) to Γ. The least direct gap lies at Γ. Here k is in the reciprocal axes of the conventional cell."]}, "run_times": {"relaxation_and_ground_state": ["The learned potential PET-MAD, first guess at the structure, which DFT may not use (48 atoms): 11 s on 4 vCPUs (AMD EPYC).", "r²SCAN single point, 2 runs (48 atoms): 9 s (16 k-points, spin-polarised) and 17 s (98 k-points) on 16 vCPUs (AMD EPYC).", "r²SCAN single point (48 atoms, 16 k-points): 17 s on 4 vCPUs (AMD EPYC).", "r²SCAN relaxation (48 atoms, 16 k-points, 6 steps): 12 s on 16 vCPUs (AMD EPYC).", "r²SCAN single point with band energies, 3 runs (48 atoms, 16 k-points): from 16 s (bands at 18 k-points) to 22 s (bands at 26 k-points) on 16 vCPUs (AMD EPYC), summing to 58 s.", "r²SCAN+SOC single point with band energies (48 atoms, 16 k-points, bands at 9 k-points): 36 s on 16 vCPUs (AMD EPYC).", "Together these used 37 vCPU-minutes."]}}